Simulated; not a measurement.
{"formula": "CaLaMgAl", "space_group": "F-43m", "property": "plasma frequency and Fermi velocity", "method": {"name": "r²SCAN", "program": "The DFT code and BoltzTraP2 26.3.1", "known_error": "In our tests on 28 metals, its plasma frequencies missed the measured ones by 13% in the median and were mostly too high, most of all in the magnets Fe and FeSn, at 1.7 and 2.6 times the measured."}, "notes": ["BoltzTraP2 interpolated the bands from 72 irreducible k-points. The sums over the Fermi surface are at 300 K, without spin–orbit coupling. The plasma frequency is Drude's, unscreened. All electrons are taken to have one mean free path λ, which isn't calculated. Correlations that make electrons heavier are left out."], "structure": {"cell": {"a": 7.699}, "sites": [["Ca", "4a", 0, 0, 0], ["La", "4b", 0.5, 0.5, 0.5], ["Mg", "4c", 0.25, 0.25, 0.25], ["Al", "4d", 0.75, 0.75, 0.75]], "relaxed_in": "r²SCAN", "starting_structure": "a calculated one from the Alexandria database"}, "values": {"plasma_frequency_eV": 2.71, "rms_fermi_velocity_1e5_m_per_s": 4.44, "resistivity_times_mean_free_path_1e-16_ohm_m2": 32.2}, "ground_state": {"method": "r²SCAN", "program": "dft", "energy_above_hull_meV_per_atom": 45, "magnetic_order": "none"}, "notes_on_the_results": {"notes": ["On their own k-mesh, these sums have 0.41 states per eV and atom at the Fermi level."]}, "run_times": {"this_property": ["r²SCAN single point with band energies, 3 runs (4 atoms, 7×7×7 k-mesh): from 4 s (bands at 35 k-points) to 9 s (bands at 320 k-points) on 4 vCPUs (AMD EPYC), summing to 18 s.", "BoltzTraP2, band interpolation and Boltzmann transport, 2 runs (4 atoms, 3 bands): 6 s (35 irreducible k-points) and 6 s (72 irreducible k-points) on 4 vCPUs (Intel Xeon).", "Together these used 2.0 vCPU-minutes."]}}